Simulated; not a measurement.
{"formula": "K2Pb(SeO3)2", "space_group": "R-3m", "property": "refractive index and optical absorption", "method": {"name": "r²SCAN with spin–orbit coupling, by independent particles, with the shift that would give HSE06's gap without the coupling, and without excitons, local fields or phonons", "program": "dft", "known_error": "In our tests it missed 15 measured gaps of compounds of Tl, Pb or Bi by 0.4 eV on average, mostly too low, and eight refractive indices were 4% too high."}, "notes": ["Each transition is smeared by 0.1 eV, which limits how well an onset is placed.", "Local fields, which are strong in a molecule or a molecular ion, would lower the index most along its bonds, and can halve the birefringence.", "The remaining notes are on the crystal's structure and ground state.", "The gap in r²SCAN is typically 20 to 30% too narrow, by our tests.", "With spin–orbit coupling a gap in r²SCAN is usually too narrow, so it needn't be nearer the real one than the gap without."], "structure": {"cell": {"a": 5.873, "c": 19.876}, "sites": [["K", "6c", 0, 0, 0.1961], ["Pb", "3a", 0, 0, 0], ["Se", "6c", 0, 0, 0.3863], ["O", "18h", 0.1519, 0.8481, 0.5784]], "relaxed_in": "r²SCAN", "starting_structure": "a calculated one, made by putting other elements into a structure from the Materials Project or the Crystallography Open Database and relaxing it with the learned potential PET-OMat"}, "values": {"refractive_index_at_long_wavelengths": 1.85, "electronic_permittivity": 3.43, "refractive_index_at_589_nm": 1.9, "refractive_index_at_589_nm_by_polarisation": {"across c": 1.94, "along c": 1.81}, "birefringence_at_long_wavelengths": 0.122, "birefringence_at_589_nm": 0.133, "abbe_number": 25, "onset_of_direct_absorption_at_1_per_μm_eV": 4.48, "onset_above_band_gap_eV": 0.44, "onset_of_direct_absorption_at_10_per_μm_eV": 4.48, "direct_absorption_at_589_nm_per_μm": 0, "efficiency_of_an_ideal_solar_cell_0.5_μm_thick_by_direct_absorption_percent": 0.0}, "ground_state": {"method": "r²SCAN", "program": "dft", "energy_above_hull_meV_per_atom": 19, "magnetic_order": "none"}, "notes_on_the_results": {"notes": ["Every transition is moved up by 0.84 eV, which without the coupling would make the least direct gap 4.82 eV, as in HSE06. The coupling narrows r²SCAN's least direct gap by 0.33 eV, to 3.65 eV, which the shift makes 4.48 eV. It narrows r²SCAN's band gap by 0.35 eV, and the same change turns the 4.40 eV in HSE06 into 4.04 eV.", "Up to 11 eV, the mean ε₂, smoothed by 0.1 eV, has 5 peaks, of which the lowest in energy and the most prominent are 2.3 at 4.6 eV, 1.5 at 5.2 eV, 4.5 at 6.2 eV and 3.8 at 7.6 eV.", "Without the coupling, by the same functional and shift, absorption would reach 1 per μm at 4.82 eV, which is 0.42 eV above its band gap of 4.40 eV; the index at 589 nm would be 1.88; the Abbe number would be 28.6; a film's efficiency would be 0.0%."]}, "run_times": {"this_property": ["r²SCAN single point (11 atoms, 4×4×4 k-mesh): 11 s on 4 vCPUs (Intel Xeon).", "HSE06 single point with band energies (11 atoms, 25 k-points, bands at 6 k-points): 19 s on 16 vCPUs (Intel Xeon).", "r²SCAN+SOC single point with band energies (11 atoms, 4×4×4 k-mesh, with a search for the band edges over many further k-points): 7 s on 16 vCPUs (Intel Xeon).", "r²SCAN+SOC single point with independent-particle optics (11 atoms, 108 k-points, 6,912-point k-mesh for the optics, 180 bands): 12 min on 16 vCPUs (Intel Xeon).", "r²SCAN single point with independent-particle optics (11 atoms, 108 k-points, 6,912-point k-mesh for the optics, 90 bands): 68 s on 16 vCPUs (Intel Xeon).", "r²SCAN single point with independent-particle optics (11 atoms, 108 k-points, 90 bands, k·p interpolation between the k-points): 55 s on 4 vCPUs (Intel Xeon).", "Together these used 3.7 vCPU-hours."]}}